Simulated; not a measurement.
{"material": "A free film of polar orthorhombic (Pca2₁) Hf0.5Zr0.5O2 with (001) faces, 6 layers of cations thick, at -1.5% biaxial strain, with 1 × (OH⁻ added on the polarisation's positive face and H⁺ added on its negative one) in the cell", "series": ["A free film of polar orthorhombic (Pca2₁) Hf0.5Zr0.5O2 with (001) faces, 6 layers of cations thick, with 1 × (OH⁻ added on the polarisation's positive face and H⁺ added on its negative one) in the cell. What changes is the strain.", "A free film of polar orthorhombic (Pca2₁) Hf0.5Zr0.5O2 with (001) faces, 6 layers of cations thick, at -1.5% biaxial strain. What changes is what cancels the polarisation's bound charge.", "A free film of a compound in the phase polar orthorhombic (Pca2₁) with (001) faces, 6 layers of cations thick, at -1.5% biaxial strain, with 1 × (OH⁻ added on the polarisation's positive face and H⁺ added on its negative one) in the cell. What changes is the compound."], "method": "Plane-wave PAW DFT in VASP 6.6.1, with static nuclei and a 600 eV cutoff, on a neutral periodic film of Zr6Hf6O25H2 with 14 Å of vacuum and a dipole correction. It was cut from the crystal's r²SCAN+rVV10 structure (indexed on a cell of 5.249, 5.038 and 5.061 Å at 90.0°, 90.0° and 90.0°), with a face of 4.963 × 5.170 Å at 90.0°. Hf and Zr fill alternate planes, which cross the film. Energies are on a 2×2 k-mesh that is shifted off Γ. Levels are on a 2×2 one with Γ, which can miss a band's edge, and so are HSE06's energies, as differences from r²SCAN+rVV10's. One-shot HSE06 is HSE06's energy and levels on r²SCAN+rVV10's orbitals, without self-consistency. There is no vibrational energy, substrate or electrode. The learned potential PET-MAD, with an electrostatic term of ours, relaxed 792 arrangements of a face on 1 cut of the crystal, with the inside held, and then 44 whole films. It also relaxed 2 starts made from the forms that like films take at another thickness or strain, in a smaller cell or in a like compound, or from its own with Hf and Zr exchanged. With steps from PET-MAD, r²SCAN+rVV10 relaxed 3 structures, and this is the lowest that keeps the phase. The others ended +0.01 and +0.04 eV from it. No larger cell was searched, and no other phase unless this film or a like one fell into it. Every atom was free, with no symmetry. The other functionals' values are single points on that structure and on its crystal's. By our own marks, a film keeps its phase if at most a twentieth of its middle layers' bonds break, as few are new, and as vectors they lie within 0.35 Å of the crystal's on average. A bond that moves by over 1.2 Å counts as broken.", "known_errors": ["We have no measured energy for this sort of ending.", "The crystals' ionisation energies in HSE06, one-shot or self-consistent, against 9 from photoemission on oxides and GaN: 7% off on average (our mark is 10%), and 3 are too large in size; the changes between them are 71% off (mark 50%), and 24 of 27 go the right way. This missed our marks.", "A search with twice the effort, from another seed, found a lower form, by over 0.02 J/m², in 3 of 34 films with an ending or moved ions that keep their phase. The largest gain was 0.09 J/m², or 8% of their mean surface energy.", "The records give the forms so found, but a film with no such start may have missed as much.", "With hydrogen on the faces, the levels depend on which of several nearly tied arrangements is lowest. In 33 of our first 94 watered films with several forms, those within 0.1 eV of each other differed by over 0.5 eV in the vacuum's step, and by up to 1.9 eV, or 30% of an ionisation energy.", "In PBEsol, Quantum ESPRESSO's energies for each area differ from VASP's by 1.1% on average, in 82 of our bare films.", "On average over the 306 of our bare Hf0.5Zr0.5O2 films that had both, one-shot HSE06 differs from self-consistent HSE06 by 0.2% in the energy for each area, +0.05 eV (+0.6%) in the ionisation energy and +0.13 eV (+2.4%) in the gap."], "doubts": ["Some of these results are doubtful; see the notes after them."], "thickness_at_the_crystal's_density_nm": 1.53, "r²SCAN+rVV10_phase": "Of the 42 bonds that its middle has as cut, it has broken 0, and it has made 0 new. As vectors they lie 0.05 Å from the crystal's. The coordination there is 6.8. So it keeps its phase.", "energies": {"about": "The film's energy over that of its crystal under the same strain and the gases, for the area of its two faces, so it's their mean. The cell takes up 1 H2O, as free molecules at 0 K.", "surface_energy_J_per_m2": {"r²SCAN+rVV10": 1.488, "r²SCAN": 1.29, "PBEsol": 1.201, "LDA": 1.31, "one-shot HSE06": 1.227, "HSE06": 1.223, "spread_as_percent_of_the_main_value": 19}, "the_compound's_usual_phase": "monoclinic (P2₁/c)", "the_film's_energy_over_that_phase's_crystal_and_the_gases_meV_per_cation": {"r²SCAN+rVV10": 460.2, "r²SCAN": 429.9, "PBEsol": 395.4, "LDA": 391.2, "one-shot HSE06": 416.3, "HSE06": 415.7}, "its_own_crystal's_part_of_that_meV_per_cation": {"r²SCAN+rVV10": 63.1, "r²SCAN": 85.7, "PBEsol": 74.9, "LDA": 41.4, "one-shot HSE06": 88.9, "HSE06": 89.3}, "energy_of_the_change_from_the_bare_film_eV": {"for": "each pair of charges", "r²SCAN+rVV10": -0.797, "r²SCAN": -0.405, "PBEsol": -0.567, "LDA": -1.328, "one-shot HSE06": -0.107, "HSE06": -0.11, "methods_agree_on_the_sign": "yes"}}, "r²SCAN+rVV10_stress": {"about": "The film's stress beyond its crystal's, as the mean of its two faces. It's positive where a face would shrink, and x is along the cell's first axis.", "surface_stress_N_per_m": {"xx": 2.77, "yy": 0.02, "xy": -2.56}, "the_crystal's_own_GPa": {"xx": -7.48, "yy": -7.88, "xy": -0.11}}, "r²SCAN+rVV10_polarisation": {"the_crystal's_bound_charge_by_formal_charges": "0.94 e on each face of the cell (59 μC/cm²), positive on the bottom", "opposite_charge_of_the_moved_ions_e": 1, "cations'_mean_shift_against_the_anions_along_x_y_and_the_normal_A": {"in_the_crystal": [0.0, 0.0, -0.3], "in_the_film's_middle": [0.002, 0.0, -0.318]}, "about_that_shift": "The film's is the crystal's, plus the mean change in each middle cation's offset from the centre of the 8 anions that are its nearest in the unstrained crystal.", "that_shift_in_the_middle_along_the_crystal's_as_percent_of_it": 106}, "levels_eV": {"the_top's_vacuum_over_the_bottom's": {"r²SCAN+rVV10": 0.46, "r²SCAN": 0.46, "PBEsol": 0.42, "LDA": 0.42, "HSE06": 0.4}, "about_the_edges": "Against the vacuum beside each face. The film's own edges are its last filled and first empty levels, wherever in the film they lie. The crystal's edges are those of the bulk, placed by the mean potential at the middle layers' cations, so they leave out surface states and confinement.", "the_film's_own_edges": {"r²SCAN+rVV10": {"top": {"ionisation_energy": 6.7, "electron_affinity": 3.19}, "bottom": {"ionisation_energy": 6.26, "electron_affinity": 2.75}, "gap": 3.51}, "one-shot HSE06": {"top": {"ionisation_energy": 7.49, "electron_affinity": 2.7}, "bottom": {"ionisation_energy": 7.05, "electron_affinity": 2.26}, "gap": 4.78}, "HSE06": {"top": {"ionisation_energy": 7.46, "electron_affinity": 2.71}, "bottom": {"ionisation_energy": 7.06, "electron_affinity": 2.31}, "gap": 4.75}}, "the_crystal's_edges": {"r²SCAN+rVV10": {"top": {"ionisation_energy": 7.23, "electron_affinity": 2.63}, "bottom": {"ionisation_energy": 6.79, "electron_affinity": 2.19}, "gap": 4.6}, "one-shot HSE06": {"top": {"ionisation_energy": 7.98, "electron_affinity": 2.14}, "bottom": {"ionisation_energy": 7.54, "electron_affinity": 1.7}, "gap": 5.84}, "HSE06": {"top": {"ionisation_energy": 7.93, "electron_affinity": 2.18}, "bottom": {"ionisation_energy": 7.53, "electron_affinity": 1.79}, "gap": 5.74}}}, "r²SCAN+rVV10_structure": {"about": "Coordinations are Hoppe's effective ones, with their weighted bond lengths. An anion's charge is Bader's, with its hydrogens'. A face's anions are those down to 1.2 Å under its outer layer of cations.", "space_group_within_0.05_A": "P1", "its_cut_leaves_two_like_faces": false, "the_crystal": {"coordination": 6.8, "bond_A": 2.127, "bader_charge_e": 2.67, "anions": ["4 O on 3 cations at 2.10 Å, -1.33 e", "4 O on 4 cations at 2.17 Å, -1.34 e"]}, "layers_of_cations_from_the_top": {"coordination": [5.8, 6.7, 6.8, 6.8, 6.8, 5.6], "bond_A": [2.092, 2.128, 2.128, 2.127, 2.13, 2.079], "bader_charge_e": [2.62, 2.67, 2.67, 2.67, 2.67, 2.63]}, "spacings_between_them_A": [2.534, 2.564, 2.547, 2.547, 2.467], "their_changes_from_the_crystal's_percent": [-0.8, 0.3, -0.4, -0.4, -3.5], "each_face's_anions_and_any_foreign_ones_inside": {"top": ["1 O on 2 cations at 2.00 Å, -1.24 e", "2 O on 3 cations at 2.15 Å, -1.35 e", "1 OH on 2 cations at 2.18 Å, -0.68 e"], "bottom": ["2 O on 2 cations at 1.99 Å, -1.29 e", "1 O on 4 cations at 2.19 Å, -1.36 e", "1 OH on 2 cations at 2.22 Å, -0.70 e"]}, "cell_A": [[4.963, 0.0, 0.0], [-0.002, 5.17, 0.0], [0.0, 0.0, 29.9]], "fractional_positions": {"H": "0.6292 0.6222 0.7652; 0.7165 0.9046 0.2348", "O": "0.5545 0.7682 0.7493; 0.4903 0.2787 0.7438; 0.0764 0.8709 0.6864; 0.9346 0.3625 0.6840; 0.5474 0.7393 0.6616; 0.4608 0.2358 0.6595; 0.0832 0.6223 0.5980; 0.9247 0.1212 0.5966; 0.5449 0.7581 0.5768; 0.4553 0.2526 0.5761; 0.9178 0.3694 0.5130; 0.0749 0.8684 0.5116; 0.5442 0.7364 0.4913; 0.4541 0.2330 0.4904; 0.9185 0.1166 0.4283; 0.0855 0.6174 0.4274; 0.5474 0.7556 0.4065; 0.4534 0.2514 0.4041; 0.9132 0.3780 0.3466; 0.0991 0.8901 0.3460; 0.5672 0.7418 0.3229; 0.4719 0.2350 0.3149; 0.1313 0.5914 0.2744; 0.9335 0.1262 0.2581; 0.5698 0.7761 0.2376", "Hf": "0.7085 0.0372 0.7043; 0.2638 0.9603 0.6201; 0.7274 0.0281 0.5337; 0.2692 0.9592 0.4486; 0.7336 0.0293 0.3646; 0.2628 0.9463 0.2812", "Zr": "0.2953 0.5176 0.7039; 0.7371 0.4630 0.6186; 0.2695 0.5270 0.5335; 0.7342 0.4631 0.4483; 0.2771 0.5295 0.3619; 0.7648 0.4706 0.2803"}}, "notes_on_the_results": {"doubts": ["The bare film leaves this phase, so the energy of the change from it includes that, and is only rough. "]}, "run_times": ["a crystal's r²SCAN+rVV10 relaxation in VASP, with steps from PET-MAD, 2 runs (12 atoms): 219 to 255 s each on 16 vCPUs (AMD EPYC).", "a crystal's r²SCAN+rVV10 relaxation in VASP, with steps from PET-MAD (12 atoms): 441 s on 8 vCPUs (AMD EPYC).", "a search of the faces with the learned potential PET-MAD, 5 runs (36 to 39 atoms): 184 to 324 s each on 16 vCPUs (AMD EPYC, Intel Xeon).", "a film's r²SCAN+rVV10 relaxation in VASP, with steps from PET-MAD, 14 runs (36 to 39 atoms): 560 to 3,021 s each on 16 vCPUs (AMD EPYC, Intel Xeon).", "relaxations with the learned potential PET-MAD, 5 runs (36 to 39 atoms): 21 to 77 s each on 8 vCPUs (AMD EPYC, Intel Xeon).", "a film's single points in VASP, in r²SCAN+rVV10, r²SCAN, PBEsol and the LDA, with Bader's charges by critic2, 2 runs (36 to 39 atoms): 505 to 607 s each on 16 vCPUs (AMD EPYC).", "a film's one-shot HSE06 single point in VASP, after one in r²SCAN+rVV10, 2 runs (36 to 39 atoms): 343 to 395 s each on 16 vCPUs (AMD EPYC).", "a film's HSE06 single point in VASP, after one in r²SCAN+rVV10, 2 runs (36 to 39 atoms): 2,419 to 2,900 s each on 32 vCPUs (AMD EPYC).", "a crystal's single points in VASP, in r²SCAN+rVV10, r²SCAN, PBEsol and the LDA, with Bader's charges by critic2, 2 runs (12 atoms): 152 to 192 s each on 8 vCPUs (AMD EPYC).", "a crystal's one-shot HSE06 single point in VASP, after one in r²SCAN+rVV10, 4 runs (12 atoms): 125 to 210 s each on 8 vCPUs (AMD EPYC).", "a crystal's HSE06 single point in VASP, after one in r²SCAN+rVV10, 2 runs (12 atoms): 576 to 1,154 s each on 16 vCPUs (AMD EPYC, Intel Xeon).", "a crystal's single points in VASP, in r²SCAN+rVV10, r²SCAN, PBEsol and the LDA, with Bader's charges by critic2, 2 runs (12 atoms): 215 to 322 s each on 16 vCPUs (AMD EPYC).", "a crystal's HSE06 single point in VASP, after one in r²SCAN+rVV10, 2 runs (12 atoms): 929 to 1,308 s each on 32 vCPUs (AMD EPYC).", "a molecule's r²SCAN+rVV10 relaxation in VASP, and its single points in the other functionals (3 atoms): 457 s on 16 vCPUs (AMD EPYC)."]}